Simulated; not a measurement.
{"formula": "Ti4CrRu3", "space_group": "P4/mmm", "property": "altermagnetism and spin splitting", "method": {"name": "r²SCAN", "program": "dft", "known_error": "Its classing of a given order agreed with a second analysis for all 137 antiferromagnets in our tests, so it is as sure as the calculated order and structure."}, "notes": ["The remaining notes are on the crystal's structure and ground state.", "r²SCAN puts the magnetic metals Cr, Fe and Co too low in energy beside many of their compounds, so one that has been made can seem unstable, most of all where that element is among its competing phases.", "r²SCAN can give a metal moments that are too large, or that the real one lacks, and can choose the wrong order."], "caution": "The crystal's structure or ground state is in some doubt; see the notes after the results.", "structure": {"cell": {"a": 3.06, "c": 12.324}, "sites": [["Ti", "2g", 0, 0, 0.1263], ["Ti", "2g", 0, 0, 0.3749], ["Cr", "1c", 0.5, 0.5, 0], ["Ru", "1d", 0.5, 0.5, 0.5], ["Ru", "2h", 0.5, 0.5, 0.2514]], "relaxed_in": "r²SCAN", "starting_structure": "a calculated one from the Alexandria database"}, "values": {"is_altermagnet": false, "largest_spin_moment_within_a_sphere_μB": 1.99}, "ground_state": {"method": "r²SCAN", "program": "dft", "energy_above_hull_meV_per_atom": 23, "magnetic_order": "antiferromagnetic", "kind_of_order_is_decided_in_this_method": false}, "notes_on_the_results": {"notes": ["In the calculated order, spins are parallel out to 12.24 Å, and opposed in all of the Cr–Cr pairs at 12.32 Å and in none at 12.62 Å. The real crystal's pattern can be another.", "It isn't an altermagnet, since a translation takes one spin's atoms to the other's, which makes the two spins' bands the same at every k-point. None of the orders that were searched is one.", "The remaining notes are on the crystal's structure and ground state.", "The magnetic order is undecided, since the lowest states are too close to rank with confidence."]}}